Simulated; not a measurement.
{"formula": "NbI5", "space_group": "P-1", "property": "effective masses", "method": {"name": "r²SCAN+rVV10 without spin–orbit coupling or phonons, as the bare bands' conductivity masses, averaged over each edge's carriers at 300 K", "program": "The DFT code and BoltzTraP2 26.3.1", "known_error": "We have no test on crystals of molecules, whose masses depend strongly on the functional, and whose real carriers often hop as small polarons."}, "notes": ["A carrier's mass is the harmonic mean over directions.", "The distance to the next band is the least at one k-point, among the states within 0.1 eV of the edge.", "Spin–orbit coupling on its heavy atoms can change the masses markedly.", "Coordinates of k are in the reciprocal axes of the conventional cell.", "The remaining notes are on the crystal's structure and ground state.", "With spin–orbit coupling a gap in r²SCAN+rVV10 is usually too narrow, so it needn't be nearer the real one than the gap without."], "caution": "The crystal's structure or ground state is in some doubt; see the notes after the results.", "values": {"electron_mass_mₑ": 2.7, "electron_masses_by_direction_mₑ": {"at 18° from [111]": 1.6, "at 16° from [1−1−1]": 3.7, "at 14° from [110]": 5.2}, "electron_density_of_states_mass_mₑ": 4.0, "effective_density_of_conduction_states_at_300_K_per_cm3": 2e+20, "conduction_bottom_at": "near k = (0.33, 0.14, −0.34)", "distance_to_the_next_conduction_band_eV": 0.01, "hole_mass_mₑ": 1.3, "hole_masses_by_direction_mₑ": {"at 23° from [110]": 0.63, "at 14° from a": 2.0, "at 17° from the normal to the ab plane": 3.3}, "hole_density_of_states_mass_mₑ": 2.0, "effective_density_of_valence_states_at_300_K_per_cm3": 6.9e+19, "valence_top_at": "Γ", "distance_to_the_next_valence_band_eV": 0.01}, "structure": {"cell": {"a": 7.031, "b": 7.623, "c": 10.353, "alpha": 108.98, "beta": 90.95, "gamma": 116.28}, "sites": [["Nb", "2i", 0.1069, 0.2231, 0.2236], ["I", "2i", 0.0759, 0.8129, 0.558], ["I", "2i", 0.1272, 0.6113, 0.85], ["I", "2i", 0.2479, 0.1897, 0.9542], ["I", "2i", 0.3167, 0.0052, 0.2507], ["I", "2i", 0.4606, 0.592, 0.3369]], "relaxed_in": "r²SCAN+rVV10", "starting_structure": "a measured one from the Crystallography Open Database"}, "ground_state": {"method": "r²SCAN+rVV10", "program": "dft", "energy_above_hull_meV_per_atom": 0, "magnetic_order": "none"}, "notes_on_the_results": {"notes": ["The remaining notes are on the crystal's structure and ground state.", "In our tests on crystals of molecules, so narrow a gap in r²SCAN+rVV10 was typically 25 to 40% narrower than HSE06's."]}, "run_times": {"this_property": ["r²SCAN+rVV10 single point with band energies, 6 runs (12 atoms, 60 k-points): from 14 s (bands at 62 k-points) to 33 s (bands at 320 k-points) on 16 vCPUs (AMD EPYC), summing to 2.5 min.", "BoltzTraP2, band interpolation and Boltzmann transport (12 atoms, 11 bands, 579 irreducible k-points): 7 s on 4 vCPUs (AMD EPYC).", "Together these used 40 vCPU-minutes."]}}